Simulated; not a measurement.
{"formula": "Ta3MnFe2", "space_group": "Cmmm", "property": "magnetic ground state among collinear orders", "method": {"name": "r²SCAN", "program": "dft", "known_error": "On metals of V to Ni other than oxides and halides in our tests, it told rightly whether a magnet has a net moment or is an antiferromagnet in 82 of 96, made strong magnets' net moments 14% too large on average, and gave moments to 13 of 22 that have no magnetic order. Its competing phases and elements may have used any of our builds. Put on one zero, their energies agreed within 0.13 meV per atom in nine of ten, but about one magnetic run in fifty ended in another state."}, "notes": ["The moments are spins alone, and a site's is that within a sphere whose radius is about 0.4 of its atom's shortest bond.", "A label such as Ta1 counts that element's sites, in the structure's order.", "The values with spin–orbit coupling rest on a further run, with no atom moved and the spins started along c. All the others leave it out.", "The polarisation is averaged over about 0.1 eV.", "Moments that are too large can reverse the polarisation's sign, as they do in iron.", "r²SCAN puts the magnetic metals Cr, Fe and Co too low in energy beside many of their compounds, so one that has been made can seem unstable, most of all where that element is among its competing phases.", "In our tests r²SCAN made most magnetic metals' net moments too large, a few by over half. A weak moment can be several times too large, and even a large one may not be real."], "caution": "Some of these results are doubtful; see the notes after them.", "structure": {"cell": {"a": 4.328, "b": 12.975, "c": 6.089}, "sites": [["Ta", "4k", 0, 0, 0.2496], ["Ta", "8n", 0, 0.333, 0.2491], ["Mn", "4i", 0, 0.167, 0], ["Fe", "2b", 0.5, 0, 0], ["Fe", "2c", 0.5, 0, 0.5], ["Fe", "4j", 0, 0.1668, 0.5]], "relaxed_in": "r²SCAN", "starting_structure": "a calculated one from the Alexandria database"}, "values": {"magnetic_order": "ferromagnetic", "kind_of_order_is_decided_in_this_method": true, "net_moment_μB_per_formula_unit": 1.91, "magnetisation_T": 0.26, "site_moments_μB": {"Ta1": -0.19, "Ta2": -0.17, "Mn": -0.05, "Fe1": 1.64, "Fe2": 1.46, "Fe3": 1.53}, "spin_polarisation_at_fermi_level_percent": 61, "with_spin_orbit": {"sizes_of_spin_moments_μB": {"Ta": 0.17, "Fe": {"from": 1.48, "to": 1.67}}, "net_spin_moment_μB_per_formula_unit": 1.97}, "without_it_on_the_same_k_points": {"sizes_of_spin_moments_μB": {"Ta": 0.18, "Fe": {"from": 1.46, "to": 1.64}}, "net_spin_moment_μB_per_formula_unit": 1.82}, "list_of_orders": [{"order": "parallel spins", "energy_meV_per_magnetic_atom": 0}, {"order": "spins opposed in all of the Fe1–Fe2 pairs at 3.04 Å, none of the Fe3–Fe3 pairs at 3.06 Å and none of the Fe2–Fe3 pairs at 4.32 Å", "energy_meV_per_magnetic_atom": 14.6}, {"order": "spins opposed in none of the Fe1–Fe2 pairs at 3.04 Å, half of the Fe3–Fe3 pairs at 3.06 Å and all of the Fe2–Fe3 pairs at 4.32 Å", "energy_meV_per_magnetic_atom": 19.7}]}, "ground_state": {"method": "r²SCAN", "program": "dft", "energy_above_hull_meV_per_atom": 44}, "notes_on_the_results": {"notes": ["By their coarse meshes of k-points, the list's energies can be several meV off.", "This is the lowest state found from 42 collinear starts. The list's distances and energies, per Fe, are from rougher runs with fewer k-points, on the structure relaxed from parallel spins. With the two compared states relaxed and with the full k-points, the best other state lies 12.8 meV per Fe higher. The list leaves out further states, from +27 up."]}}